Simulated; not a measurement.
{"formula": "Rb3K2SrBr6", "space_group": "C2/m", "property": "relaxed structure and formation energy", "method": {"name": "r²SCAN+rVV10", "program": "dft"}, "notes": ["A learned potential took the relaxation's first steps, and DFT finished it. No distortion of lower symmetry was looked for, except any that an order of spins or orbitals brings, so the crystal may be unstable against one.", "The hull is built from a list of measured and predicted phases of these elements, in the same method. Most of those were relaxed by a learned potential and then loosely by DFT, which in a few left the potential's cell as it was.", "The states at the Fermi level are averaged over about 0.1 eV.", "A label such as Rb1 counts that element's sites, in the structure's order.", "The formation energy is relative to bcc Rb, bcc K, fcc Sr (ferromagnetic in r²SCAN+rVV10, unlike the real metal; the moments lower that metal by about 8 meV per Sr atom) and solid Br₂.", "Our list of phases has no other structure of this formula, so none was compared."], "values": {"formation_energy_eV_per_atom": -1.894, "energy_above_hull_meV_per_atom": 67, "cohesive_energy_eV_per_atom": 3.16, "band_gap_eV": 0.0, "states_at_fermi_level_per_eV_per_atom": 0.21, "unenhanced_sommerfeld_coefficient_mJ_per_K2_per_mol_of_atoms": 0.49, "density_g_per_cm3": 3.2, "volume_Å3_per_atom": 39.05, "magnetic_order": "none", "dimensions_of_bonding": 3, "is_polar": false, "nearest_neighbours_Å": {"Sr–Br": 3.1, "K–Br": 3.33, "Rb–Br": 3.48}, "neighbours": {"Rb1": "6 Br (4 at 3.49 and 2 at 3.68 Å) [RbBr₆ octahedron, angles 79 to 101°]", "Rb2": "6 Br (2 at 3.48, 2 at 3.50 and 2 at 3.64 Å) [RbBr₆ octahedron, angles 78 to 98°]", "K": "6 Br (2 at 3.33, 2 at 3.34 and 2 at 3.35 Å) [KBr₆ octahedron, angles 81 to 95°]", "Sr": "6 Br (4 at 3.10 and 2 at 3.11 Å) [SrBr₆ octahedron]", "Br1": "1 Sr at 3.11 Å, 2 K at 3.35 Å and 3 Rb (2 at 3.50 and 1 at 3.68 Å)", "Br2": "1 Sr at 3.10 Å, 2 K at 3.33 and 3.34 Å and 3 Rb (1 at 3.48, 1 at 3.49 and 1 at 3.64 Å)"}, "lowest_mixture_of_other_formulas": [{"formula": "RbBr", "space_group": "Pm-3m", "share_of_atoms": 0.458, "formation_energy_eV_per_atom": -1.985, "structure_is_from": "the Materials Project"}, {"formula": "KBr", "space_group": "Fm-3m", "share_of_atoms": 0.333, "formation_energy_eV_per_atom": -1.979, "structure_is_from": "the Materials Project"}, {"formula": "RbSr2Br5", "space_group": "P2_1/c", "share_of_atoms": 0.167, "formation_energy_eV_per_atom": -2.347, "structure_is_from": "the Materials Project"}, {"formula": "Sr", "share_of_atoms": 0.042}], "energy_above_that_mixture_meV_per_atom": 67}, "structure": {"cell": {"a": 8.232, "b": 14.203, "c": 8.46, "beta": 108.68}, "sites": [["Rb", "2a", 0, 0, 0], ["Rb", "4g", 0, 0.3279, 0], ["K", "4h", 0, 0.1654, 0.5], ["Sr", "2d", 0, 0.5, 0.5], ["Br", "4i", 0.2655, 0, 0.7237], ["Br", "8j", 0.228, 0.3445, 0.7181]], "relaxed_in": "r²SCAN+rVV10", "before_relaxation": {"source": "a calculated one from the Alexandria database", "space_group": "C2/m", "cell": {"a": 8.445, "b": 14.613, "c": 8.632, "beta": 108.92}, "sites": [["Rb", "2a", 0, 0, 0], ["Rb", "4g", 0, 0.33, 0], ["K", "4h", 0, 0.166, 0.5], ["Sr", "2d", 0, 0.5, 0.5], ["Br", "4i", 0.2678, 0, 0.7201], ["Br", "8j", 0.2262, 0.3467, 0.718]]}}, "notes_on_the_results": {"notes": ["The RbBr in the mixture lies 3 meV per atom below its usual form, which is in space group Fm-3m (COD 9009737).", "No moments survive from a start with parallel spins.", "Its Fermi level lies about 1.1 eV above a gap of about 4.7 eV, with 1 electron between them for every 12 atoms."], "on_the_method": {"known_error": "On compounds with a large volume per atom in our tests, it missed measured formation enthalpies by 0.06 eV per atom and volumes by 1.7% on average. Its competing phases and elements may have used any of our builds. Put on one zero, their energies agreed within 0.13 meV per atom in nine of ten, but about one magnetic run in fifty ended in another state."}}, "run_times": {"relaxation_and_ground_state": ["The learned potential PET-MAD, first guess at the structure, which DFT may not use (12 atoms): 12 s on 4 vCPUs (Intel Xeon).", "r²SCAN+rVV10 single point, 2 runs (12 atoms): 15 s (3×3×3 k-mesh, spin-polarised) and 16 s (36 k-points, light settings) on 4 vCPUs (Intel Xeon).", "r²SCAN+rVV10 single point (12 atoms, 36 k-points, spin-polarised, light settings): 7 s on 16 vCPUs (Intel Xeon).", "r²SCAN+rVV10 relaxation, 2 runs (12 atoms): 16 s (100 k-points, 5 steps) and 24 s (192 k-points, 2 steps) on 16 vCPUs (Intel Xeon).", "r²SCAN+rVV10 single point with band energies (12 atoms, 96 k-points, bands at 150 k-points): 31 s on 16 vCPUs (Intel Xeon).", "Together these used 24 vCPU-minutes."]}}